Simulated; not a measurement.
{"formula": "Nb3B2", "space_group": "P4/mbm", "property": "dilute substitutional solute", "of": {"solute": "O", "on_the_site_of": "B"}, "method": {"name": "r²SCAN supercell, relaxed in a fixed cell and corrected for its strain", "program": "dft", "known_error": "In pure non-magnetic metals, plain r²SCAN missed 22 measured heats of solution by 0.13 eV on average and up to 0.5, 32 changes of volume by 0.6 Å³ and up to 3.8, with transition metals' the worst, and 18 bindings with a vacancy by 0.07 eV and up to 0.2, and all three heats at saturation were 0.3 to 0.7 eV too high; no compound was checked."}, "notes": ["One atom of O took the place of one of B in a supercell of 60 atoms that repeats every 9.4 Å, and the atoms were relaxed in the fixed cell.", "No site between the atoms was calculated. Each relaxation kept its starting symmetry, so a lower form with less would have been missed. Zero-point motion and the entropy of vibrations are left out."], "values": {"replaces": "B", "heat_of_solution_from_its_element_eV": -1.95, "chemical_potential_of_the_replaced_atom_for_that_heat_from_its_element_eV": -1.78, "heat_of_solution_at_saturation_eV": 2.49, "change_of_volume_Å3_per_solute_atom": 1.0}, "structure": {"cell": {"a": 6.206, "c": 3.296}, "sites": [["Nb", "2a", 0, 0, 0], ["Nb", "4h", 0.1784, 0.6784, 0.5], ["B", "4g", 0.3946, 0.8946, 0]], "relaxed_in": "r²SCAN", "starting_structure": "a calculated one from the Materials Project"}, "ground_state": {"method": "r²SCAN", "program": "dft", "energy_above_hull_meV_per_atom": 0, "magnetic_order": "none"}, "notes_on_the_results": {"notes": ["Its heat of solution on B is −1.95 eV, counted from O₂ molecules, so dissolving it gives off heat. That is for the growth of the host that favours the solute most, with a chemical potential, counted from the element at 0 K, of −1.78 eV for B, in equilibrium with elemental Nb. At saturation the heat on B is 2.49 eV, with chemical potentials, counted from the elements at 0 K, of −4.44 eV for O and −1.78 eV for B, in equilibrium with elemental Nb and solid NbO from the Materials Project. The higher that is, the less dissolves there. The other elements' sites weren't calculated, and may be cheaper.", "Relaxing moves the nearest atom, B, by 0.23 Å outwards. By the cell's stress and the host's bulk modulus, each atom of O would swell the crystal by 1.0 Å³, or 8% of a mean atom's volume. No moment was put on the solute."]}, "run_times": {"this_property": ["Choice of a supercell: 2 s on 16 vCPUs (AMD EPYC).", "r²SCAN single point, 5 runs: from 25 s (10 atoms, 1,080 k-points) to 4.0 min (60 atoms, 180 k-points) on 16 vCPUs (AMD EPYC), summing to 7.2 min.", "r²SCAN relaxation in a fixed cell, 2 runs (60 atoms, 24 k-points): 48 s (4 steps) and 1.7 min (8 steps) on 16 vCPUs (AMD EPYC).", "Together these used 2.6 vCPU-hours.", "Its runs, timed or not, include those on the perfect crystal, but not any shared ones behind its elements' energies and its competing phases."]}}